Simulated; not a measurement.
{"formula": "Na6FeS4", "space_group": "P6_3mc", "property": "orbital make-up of the electronic states", "method": {"name": "r²SCAN, with Löwdin's projections of the states", "program": "our DFT code", "known_error": "In our tests on 61 crystals, our DFT code and VASP agreed within 0.05 eV on a centre and 1 point on a share nine times in ten, but another choice of orbitals often changes a share by 10 to 60% of itself, and typically moves a centre by 0.1 eV, or by 0.3 for an early metal's d and 0.7 for a metal's p."}, "notes": ["Our DFT code projects the states on free atoms' orbitals, made orthogonal by Löwdin's method, and our own script averages over energy, so counts and shares are approximate.", "A shell's centre is the mean energy of the middle 80% of its filled states, over all its element's atoms, and its marks are the means around their 10% and 90% points. Its count includes its share of the bonds, so a formally empty shell has one too.", "Energies are from the valence-band top, and states are counted down to −12 eV, or −17 for S 3p. A shell may have gaps between its marks, so its centre is a mean and needn't be a level. Weight in a distant band can pull a mark far out, and the centre too.", "The shares of the highest filled and the lowest empty state are means over any states that are degenerate with them. Those within 0.3 eV can differ, since a flatter band nearby can outweigh that state.", "The rest of the states lies in shells that aren't named, such as most elements' outer s, or in no orbital, as between the atoms. Most metals' empty p shells aren't projected on, so their neighbours' counts and shares take in part of that weight.", "The remaining notes are on the crystal's structure and ground state.", "r²SCAN can choose the wrong magnetic order, or give one to a crystal that really has none."], "caution": "The crystal's structure or ground state is in some doubt; see the notes after the results.", "structure": {"cell": {"a": 8.895, "c": 6.883}, "sites": [["Na", "6c", 0.1472, 0.8528, 0], ["Na", "6c", 0.4688, 0.5312, 0.3291], ["Fe", "2b", "1/3", "2/3", 0.7098], ["S", "2b", "1/3", "2/3", 0.0548], ["S", "6c", 0.188, 0.812, 0.6052]], "relaxed_in": "r²SCAN", "starting_structure": "a calculated one from the Materials Project"}, "values": {"filled_shells": {"Fe 3d": {"electrons_per_atom": 6.4, "centre_eV": -3.3, "lower_mark_eV": -4.9, "upper_mark_eV": -0.5}, "S 3p": {"electrons_per_atom": 5.3, "centre_eV": -3.19, "lower_mark_eV": -4.6, "upper_mark_eV": -1.9}}, "shares_within_0.3_eV_of_the_valence_band_top_percent": {"Fe 3d": 82, "S 3p": 13, "the rest": 5}, "shares_within_0.3_eV_of_the_conduction_band_bottom_percent": {"Fe 3d": 80, "S 3p": 10, "the rest": 10}, "shares_of_the_highest_filled_state_percent": {"Fe 3d": 83, "S 3p": 13, "the rest": 5}, "shares_of_the_lowest_empty_state_percent": {"Fe 3d": 85, "S 3p": 8, "the rest": 7}}, "ground_state": {"method": "r²SCAN", "program": "our DFT code", "energy_above_hull_meV_per_atom": 25, "magnetic_order": "ferrimagnetic"}, "notes_on_the_results": {"notes": ["The remaining notes are on the crystal's structure and ground state.", "Its opposed Fe moments are equal, as in an antiferromagnet, and it counts as ferrimagnetic only because the cell that was calculated lacks the symmetry that relates their sites in the structure that is given.", "A distortion to a lower symmetry strains the crystal by up to 0.5% and shifts atoms by up to 0.07 Å, which is averaged out in the structure that is given.", "Without a U, the gap in r²SCAN of a compound with moments on an open d shell can be several times too narrow."]}, "run_times": {"this_property": ["Our DFT code, r²SCAN single point with density of states, 2 runs (44 atoms, 8×8×8 k-mesh for the density of states, spin-polarised): 30 min (4×4×4 k-mesh) and 59 min (6×6×6 k-mesh) on 16 vCPUs (AMD EPYC)."]}}